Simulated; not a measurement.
{"material": "amorphous W₇₀Ti₃₀", "family": "amorphous metals", "design": {"base": "W", "second": "Ti", "second_percent": 30, "third": null, "third_percent": 0, "fourth": null, "fourth_percent": 0}, "nominal_atomic_percent": {"Ti": 30.0, "W": 70.0}, "method": "One cell of this glass, which learned potentials quenched from the melt and DFT then relaxed. One cell's values scatter about the glass's. So fast a quench leaves more disorder than a real glass has, and the composition may really crystallise or unmix. VASP then calculated the cells in r²SCAN at one k-point, without spin. A cell counts as relaxed if no force is over 0.15 eV/Å. For the moduli, our DFT code relaxed the atoms of this cell further, to a tolerance of 0.01 eV/Å, in r²SCAN at one k-point, at VASP's volume and with spin treated as in VASP. No atom moved by more than 0.02 Å. Our DFT code then relaxed the atoms again under each of six strains, at ±1%. A cell gives no moduli if an atom then moves by over 0.15 Å. One k-point is coarse for a metal, so a finer mesh could move the moduli either way. The moduli are Voigt's averages, an upper bound. Neighbours are counted within the mean of their solid-angle shells, and their means are over the atoms. The mean bond length averages each kind of bond's median. The formation energy is from the elements' crystals and molecules, whose runs had their own cutoff and k-meshes, with no correction.", "check_against_measurements": {"summary": "Against measurements on amorphous metals, this method's mean error, and its root-mean-square error in a change, were: density 3% high and 9% (31 cases); Young's modulus 9% low and 17% (58 cases, and 2 with no value). Over amorphous materials of all sorts, they were 1% high and 2% for 50 bond lengths, and 1% high and 13% for 53 coordination numbers. No formation energy or thermal conductivity was compared. Magnetisations were compared almost only for alloys rich in Fe, Co and Ni. The spins start parallel, so a dilute alloy can keep a moment here and really be no ferromagnet, as Co₄₅Y₅₅ did, with 0.12 T. Moduli for which DFT relaxed the atoms under strain, as here, weren't compared with measurements. In those that were, a learned potential proposed how the atoms shift, which relaxes them less fully, and so gives stiffer values. So this record's method is probably further below measured moduli, on average, than that comparison shows.", "properties": {"density": {"bar": "missed, with an error in a change of 9%, against a bar of 5.5% and 80% for predicting no change", "least_change_taken_as_resolved": "10%"}, "Young's modulus": {"bar": "unchecked", "least_change_taken_as_resolved": "22%"}}}, "atoms_in_the_cell": {"Ti": 30, "W": 70}, "density_g_per_cm3": 14.378, "youngs_modulus_gpa": 151.627, "mean_coordination": 12.78, "mean_bond_length_angstrom": 2.877, "formation_energy_ev_per_atom": 0.268, "bulk_modulus_gpa": 215.309, "shear_modulus_gpa": 54.833, "failures": [], "structure_from_the_learned_potential": {"cubic_cell_side_angstrom": 11.844, "positions_angstrom": {"Ti": [[10.175, 4.85, 6.107], [0.382, 4.035, 11.534], [5.033, 10.393, 5.991], [7.833, 8.058, 8.345], [8.651, 4.488, 3.91], [6.382, 1.494, 9.014], [3.124, 8.149, 9.152], [2.559, 6.396, 0.606], [7.435, 6.654, 10.913], [9.38, 11.47, 6.837], [0.698, 8.631, 11.042], [1.209, 6.162, 10.048], [6.984, 3.677, 6.627], [10.308, 7.107, 9.901], [11.674, 1.995, 6.466], [2.217, 2.456, 3.699], [2.904, 3.577, 0.63], [5.331, 2.891, 11.464], [1.505, 10.661, 9.526], [5.949, 11.462, 11.235], [5.876, 5.986, 8.383], [6.126, 10.026, 3.375], [6.929, 7.203, 3.095], [10.409, 1.839, 11.316], [11.61, 3.287, 8.926], [1.887, 7.141, 3.424], [9.027, 6.488, 1.55], [9.543, 4.544, 10.839], [4.608, 3.436, 8.371], [3.71, 8.938, 11.557]], "W": [[11.33, 0.541, 4.364], [1.157, 1.481, 10.844], [8.432, 11.654, 3.945], [4.491, 5.36, 6.058], [2.454, 3.731, 9.747], [11.035, 11.062, 11.362], [5.437, 5.633, 0.979], [3.674, 1.238, 10.168], [8.649, 0.169, 9.768], [4.485, 0.931, 7.158], [0.423, 1.761, 1.624], [11.226, 3.195, 3.98], [9.958, 8.734, 0.379], [7.57, 9.192, 5.554], [1.804, 11.138, 0.306], [11.803, 7.463, 5.495], [4.317, 10.636, 1.613], [8.202, 9.549, 10.604], [5.204, 8.182, 7.291], [1.758, 9.033, 1.77], [6.865, 0.603, 6.015], [4.95, 7.672, 4.726], [0.18, 5.674, 7.628], [8.58, 9.264, 2.623], [4.326, 5.745, 10.47], [0.677, 8.223, 8.208], [9.058, 2.505, 8.47], [10.207, 9.817, 4.798], [11.683, 6.461, 0.822], [3.588, 5.16, 3.186], [6.879, 10.711, 8.137], [3.384, 9.717, 4.015], [11.113, 5.745, 3.494], [0.064, 10.753, 6.872], [10.419, 9.727, 9.125], [11.167, 0.585, 8.879], [3.546, 1.175, 1.12], [2.615, 10.182, 7.034], [9.301, 1.75, 2.452], [1.915, 1.037, 8.168], [7.898, 2.104, 11.457], [4.88, 3.045, 2.411], [2.596, 7.702, 6.161], [5.733, 8.548, 9.914], [9.168, 2.142, 5.438], [6.98, 2.329, 3.973], [4.634, 0.553, 3.881], [1.506, 4.977, 5.204], [2.309, 3.25, 6.887], [6.967, 4.136, 9.892], [8.741, 5.311, 8.384], [7.344, 6.434, 6.09], [6.604, 8.812, 0.74], [7.427, 3.93, 1.481], [8.509, 11.404, 0.841], [4.369, 10.746, 8.996], [2.354, 0.441, 5.486], [0.913, 9.788, 4.468], [4.399, 7.877, 2.149], [9.926, 8.073, 7.059], [10.245, 3.937, 1.499], [1.91, 11.687, 2.884], [9.234, 7.219, 4.45], [6.456, 0.995, 1.728], [2.877, 5.788, 8.003], [6.082, 4.937, 4.004], [4.508, 2.845, 5.252], [1.137, 4.517, 2.288], [11.016, 11.027, 2.157], [11.161, 8.262, 2.726]]}}, "structure_relaxed_by_dft": {"cubic_cell_side_angstrom": 11.822, "positions_angstrom": {"Ti": [[10.195, 4.737, 6.123], [0.446, 4.005, 11.475], [5.074, 10.452, 5.96], [7.836, 8.068, 8.337], [8.705, 4.396, 3.896], [6.284, 1.539, 9.027], [3.08, 8.194, 9.116], [2.506, 6.34, 0.655], [7.478, 6.636, 10.873], [9.321, 11.258, 6.868], [0.58, 8.628, 11.054], [1.21, 6.182, 10.065], [6.966, 3.696, 6.643], [10.33, 7.085, 9.886], [11.629, 1.984, 6.462], [2.253, 2.483, 3.702], [3.017, 3.652, 0.546], [5.365, 2.91, 11.43], [1.456, 10.634, 9.5], [5.913, 11.514, 11.178], [5.843, 6.024, 8.415], [6.053, 9.96, 3.331], [6.888, 7.157, 3.038], [10.38, 1.928, 11.18], [11.57, 3.304, 8.866], [1.926, 7.125, 3.431], [8.969, 6.411, 1.54], [9.594, 4.551, 10.784], [4.623, 3.496, 8.362], [3.502, 8.863, 11.481]], "W": [[11.284, 0.467, 4.33], [1.129, 1.469, 10.761], [8.33, 11.611, 4.036], [4.455, 5.382, 6.051], [2.492, 3.731, 9.68], [10.99, 11.097, 11.331], [5.542, 5.596, 0.986], [3.667, 1.311, 10.173], [8.567, 0.198, 9.651], [4.452, 0.948, 7.159], [0.393, 1.749, 1.58], [11.27, 3.136, 3.979], [9.908, 8.743, 0.4], [7.532, 9.142, 5.549], [1.784, 11.171, 0.304], [11.802, 7.417, 5.467], [4.29, 10.583, 1.522], [8.155, 9.602, 10.593], [5.202, 8.222, 7.301], [1.744, 9.072, 1.788], [6.939, 0.72, 6.303], [4.951, 7.665, 4.704], [0.185, 5.658, 7.631], [8.533, 9.254, 2.595], [4.338, 5.875, 10.543], [0.659, 8.214, 8.199], [9.01, 2.49, 8.367], [10.169, 9.763, 4.772], [11.615, 6.377, 0.815], [3.669, 5.199, 3.168], [6.744, 10.642, 8.215], [3.395, 9.706, 3.997], [11.125, 5.71, 3.494], [0.069, 10.71, 6.84], [10.417, 9.684, 9.106], [11.105, 0.574, 8.814], [3.599, 1.197, 1.115], [2.631, 10.179, 6.999], [9.299, 1.67, 2.467], [1.852, 1.022, 8.106], [7.884, 2.037, 11.412], [4.913, 3.068, 2.419], [2.62, 7.709, 6.15], [5.685, 8.556, 9.963], [9.201, 2.094, 5.47], [6.974, 2.273, 4.008], [4.591, 0.555, 3.846], [1.617, 5.035, 5.188], [2.251, 3.251, 6.869], [7.014, 4.13, 9.841], [8.73, 5.329, 8.316], [7.298, 6.427, 6.128], [6.59, 8.782, 0.718], [7.477, 3.827, 1.474], [8.538, 11.454, 0.792], [4.266, 10.772, 9.026], [2.306, 0.46, 5.456], [0.921, 9.72, 4.448], [4.369, 7.86, 2.073], [9.924, 7.999, 7.035], [10.3, 3.902, 1.512], [1.91, 11.698, 2.853], [9.182, 7.14, 4.447], [6.44, 0.925, 1.771], [2.869, 5.812, 8.027], [6.153, 4.904, 4.066], [4.504, 2.846, 5.285], [1.204, 4.45, 2.281], [11.008, 10.934, 2.165], [11.109, 8.204, 2.699]]}}, "run_times": ["tight r²SCAN relaxation in our DFT code, 4 runs (100 atoms): 28 to 48 s each on 16 vCPUs (AMD EPYC, Intel Xeon).", "r²SCAN relaxations in our DFT code at a strain of each sign, 20 runs (100 atoms): 53 to 136 s each on 16 vCPUs (AMD EPYC, Intel Xeon)."]}